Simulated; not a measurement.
{"formula": "Sr2ZnO2BrCl", "space_group": "I4mm", "property": "Bader charges", "method": {"name": "r²SCAN, with Bader's analysis of the density", "program": "our DFT code", "known_error": "In our tests on over 100 crystals, our DFT code's and VASP's mean charges of an element differed by 0.01 e in the median, and by about 0.3 e at most, in perchlorates, where our DFT code's match a calculation with all the electrons."}, "notes": ["A Bader charge is not an oxidation state: in a salt it's usually smaller, and in an alloy it also counts how the atoms share the space.", "Our own script averages the atoms' charges, and gives any maximum of the density on a bond between two like atoms of a non-metal or metalloid to those atoms.", "The remaining notes are on the crystal's structure and ground state.", "The gap of an oxide of Zn, Cd, In or tetravalent Sn in r²SCAN is often half the real one."], "values": {"mean_charges_e": {"Sr": 1.59, "Zn": 1.24, "O": -1.41, "Br": -0.79, "Cl": -0.81}, "mean_basin_volumes_Å3": {"Sr": 17.1, "Zn": 9.7, "O": 13.3, "Br": 34.4, "Cl": 29.1}}, "structure": {"cell": {"a": 4.072, "c": 16.176}, "sites": [["Sr", "2a", 0, 0, 0], ["Sr", "2a", 0, 0, 0.2016], ["Zn", "2a", 0, 0, 0.6013], ["O", "4b", 0, 0.5, 0.0989], ["Br", "2a", 0, 0, 0.4136], ["Cl", "2a", 0, 0, 0.7686]], "relaxed_in": "r²SCAN", "starting_structure": "a calculated one from the Open Quantum Materials Database"}, "ground_state": {"method": "r²SCAN", "program": "our DFT code", "energy_above_hull_meV_per_atom": 15, "magnetic_order": "none"}, "run_times": {"this_property": ["Our DFT code, r²SCAN single point with Bader charges (7 atoms, 400 k-points): 21 s on 4 vCPUs (Intel Xeon)."]}}